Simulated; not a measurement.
{"formula": "HfSiO4", "space_group": "I4_1/a", "property": "infrared spectrum", "method": {"name": "r²SCAN, from the harmonic vibrations at Γ and the Born charges", "program": "dft", "known_error": "In our tests of r²SCAN on 200 measured infrared and Raman lines of 41 crystals, half of the frequencies were within 1.6% and nine in ten within 7%, soft ones worst, but no intensity was compared with a measurement."}, "notes": ["By symmetry, the optical modes are 3Ag + 5Bg + 5Eg, seen in Raman spectra alone; 4Au + 4Eu, seen in infrared spectra alone; and 3Bu, seen in neither.", "Only a few kinds of bond are examined in naming a mode's motion, so it may also stretch others.", "The lines are at their harmonic, transverse frequencies. Stability away from Γ wasn't calculated. Intensities are areas, averaged over directions and for a mole of the formula as it's written. A relative one has the largest as 100, and is null where symmetry forbids the line. Brackets give the direction of the field that is absorbed. Only the main shares of the kinetic energy are given.", "The values leave out spin–orbit coupling.", "The remaining notes are on the crystal's structure and ground state.", "The gap in r²SCAN is typically 20 to 30% too narrow, by our tests."], "structure": {"origin_choice": 2, "cell": {"a": 4.72, "c": 10.461}, "sites": [["Hf", "4a", 0, 0.25, 0.125], ["Si", "4b", 0, 0.25, 0.625], ["O", "16f", 0.1577, 0.0103, 0.2975]], "relaxed_in": "r²SCAN", "starting_structure": "a calculated one from the Alexandria database"}, "values": {"infrared_active_lines": 8, "strongest_line_cm-1": 852, "its_intensity_km_per_mol": 2390, "total_intensity_km_per_mol": 5843, "highest_polar_longitudinal_frequency_cm-1": 1025, "lines": [{"frequency_cm-1": 151, "symmetry": "Eg", "relative_intensity": null, "raman_active": true, "kinetic_energy": "Hf 96%"}, {"frequency_cm-1": 180, "symmetry": "Bg", "relative_intensity": null, "raman_active": true, "kinetic_energy": "Hf 91%"}, {"frequency_cm-1": 231, "symmetry": "Eu (⊥ c)", "relative_intensity": 36, "raman_active": false, "kinetic_energy": "O 76%, Hf 22%"}, {"frequency_cm-1": 234, "symmetry": "Au (∥ c)", "relative_intensity": 11, "raman_active": false, "kinetic_energy": "O 38%, Hf 33%, Si 29%", "motion": "shifts SiO₄ groups"}, {"frequency_cm-1": 298, "symmetry": "Eg", "relative_intensity": null, "raman_active": true, "kinetic_energy": "O 78%, Si 20%"}, {"frequency_cm-1": 334, "symmetry": "Ag", "relative_intensity": null, "raman_active": true, "kinetic_energy": "O 100%", "motion": "turns SiO₄ groups"}, {"frequency_cm-1": 341, "symmetry": "Bg", "relative_intensity": null, "raman_active": true, "kinetic_energy": "Si 47%, O 46%", "motion": "shifts SiO₄ groups"}, {"frequency_cm-1": 352, "symmetry": "Eu (⊥ c)", "relative_intensity": 11, "raman_active": false, "kinetic_energy": "O 71%, Si 18%", "motion": "stretches Hf–O"}, {"frequency_cm-1": 363, "symmetry": "Au (∥ c)", "relative_intensity": 18, "raman_active": false, "kinetic_energy": "O 76%, Si 23%", "motion": "bends SiO₄ groups"}, {"frequency_cm-1": 403, "symmetry": "Bu", "relative_intensity": null, "raman_active": false, "kinetic_energy": "O 100%", "motion": "turns SiO₄ groups"}, {"frequency_cm-1": 411, "symmetry": "Ag", "relative_intensity": null, "raman_active": true, "kinetic_energy": "O 100%", "motion": "bends SiO₄ groups"}, {"frequency_cm-1": 460, "symmetry": "Eg", "relative_intensity": null, "raman_active": true, "kinetic_energy": "O 75%, Si 23%", "motion": "stretches Hf–O"}, {"frequency_cm-1": 471, "symmetry": "Bg", "relative_intensity": null, "raman_active": true, "kinetic_energy": "O 96%", "motion": "bends SiO₄ groups"}, {"frequency_cm-1": 499, "symmetry": "Eu (⊥ c)", "relative_intensity": 29, "raman_active": false, "kinetic_energy": "O 73%, Si 25%", "motion": "bends SiO₄ groups"}, {"frequency_cm-1": 561, "symmetry": "Eg", "relative_intensity": null, "raman_active": true, "kinetic_energy": "O 77%, Si 23%", "motion": "bends SiO₄ groups"}, {"frequency_cm-1": 608, "symmetry": "Au (∥ c)", "relative_intensity": 20, "raman_active": false, "kinetic_energy": "O 87%", "motion": "bends SiO₄ groups"}, {"frequency_cm-1": 613, "symmetry": "Bg", "relative_intensity": null, "raman_active": true, "kinetic_energy": "O 91%", "motion": "bends SiO₄ groups"}, {"frequency_cm-1": 640, "symmetry": "Bu", "relative_intensity": null, "raman_active": false, "kinetic_energy": "O 100%", "motion": "bends SiO₄ groups"}, {"frequency_cm-1": 800, "symmetry": "Au (∥ c)", "relative_intensity": 20, "raman_active": false, "kinetic_energy": "O 75%, Si 25%", "motion": "stretches Si–O antisymmetrically"}, {"frequency_cm-1": 840, "symmetry": "Bu", "relative_intensity": null, "raman_active": false, "kinetic_energy": "O 100%", "motion": "stretches Si–O symmetrically"}, {"frequency_cm-1": 852, "symmetry": "Eu (⊥ c)", "relative_intensity": 100, "raman_active": false, "kinetic_energy": "O 57%, Si 43%", "motion": "stretches Si–O antisymmetrically"}, {"frequency_cm-1": 854, "symmetry": "Bg", "relative_intensity": null, "raman_active": true, "kinetic_energy": "O 64%, Si 35%", "motion": "stretches Si–O antisymmetrically"}, {"frequency_cm-1": 867, "symmetry": "Ag", "relative_intensity": null, "raman_active": true, "kinetic_energy": "O 100%", "motion": "stretches Si–O symmetrically"}, {"frequency_cm-1": 900, "symmetry": "Eg", "relative_intensity": null, "raman_active": true, "kinetic_energy": "O 68%, Si 32%", "motion": "stretches Si–O antisymmetrically"}]}, "ground_state": {"method": "r²SCAN", "program": "dft", "energy_above_hull_meV_per_atom": 71, "magnetic_order": "none"}, "notes_on_the_results": {"notes": ["The Born charges, as means over directions and each element's atoms, are 5.01 for Hf, 3.88 for Si and −2.22 for O. A line's dipole needn't follow from the mean Born charges, since their principal values run from −2.81 to −1.47 for O.", "The remaining notes are on the crystal's structure and ground state.", "The crystal lies 71 meV per atom above another structure of this formula, a measured one (COD 9000852) in space group I4_1/amd."]}, "run_times": {"this_property": ["r²SCAN DFPT Γ-point phonons, permittivity and Born charges with their ground state (12 atoms, 75 k-points, further k-points of its own for the field's response): 17 s on 16 vCPUs (Intel Xeon)."]}}